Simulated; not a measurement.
{"formula": "La2MnNbN5", "space_group": "Cmc2_1", "property": "relaxed structure and formation energy", "method": {"name": "r²SCAN", "program": "dft", "known_error": "On magnetic metals in our tests, it missed measured formation enthalpies by 0.08 eV per atom and volumes by 2% on average. Its competing phases and elements may have used any of our builds. Put on one zero, their energies agreed within 0.13 meV per atom in nine of ten, but about one magnetic run in fifty ended in another state."}, "notes": ["A learned potential took the relaxation's first steps, and DFT finished it. No distortion of lower symmetry was looked for, except any that an order of spins or orbitals brings, so the crystal may be unstable against one.", "The hull is built from a list of measured and predicted phases of these elements, in the same method. Most of those were relaxed by a learned potential and then loosely by DFT, which in a few left the potential's cell as it was.", "In our tests the cohesive energies of 22 transition metals missed by 0.4 eV per atom on average, and a compound carries its elements' errors in proportion.", "The states at the Fermi level are averaged over about 0.1 eV.", "A label such as La1 counts that element's sites, in the structure's order.", "Our list of phases has no other structure of this formula, so none was compared.", "r²SCAN can give a metal moments that are too large, or that the real one lacks, and can choose the wrong order."], "caution": "Some of these results are doubtful; see the notes after them.", "structure": {"cell": {"a": 3.355, "b": 14.225, "c": 10.406}, "sites": [["La", "4a", 0, 0.1161, 0], ["La", "4a", 0, 0.1315, 0.3674], ["Mn", "4a", 0, 0.4483, 0.2496], ["Nb", "4a", 0, 0.2069, 0.6626], ["N", "4a", 0, 0.0375, 0.6809], ["N", "4a", 0, 0.2969, 0.0355], ["N", "4a", 0, 0.3239, 0.3037], ["N", "4a", 0, 0.3379, 0.6823], ["N", "4a", 0, 0.4983, 0.903]], "relaxed_in": "r²SCAN", "before_relaxation": {"source": "a calculated one from the Alexandria database", "space_group": "Cmc2_1", "cell": {"a": 3.355, "b": 14.294, "c": 10.425}, "sites": [["La", "4a", 0, 0.1179, 0], ["La", "4a", 0, 0.1315, 0.3664], ["Mn", "4a", 0, 0.4484, 0.2504], ["Nb", "4a", 0, 0.2055, 0.6633], ["N", "4a", 0, 0.0354, 0.6814], ["N", "4a", 0, 0.2984, 0.033], ["N", "4a", 0, 0.3238, 0.3058], ["N", "4a", 0, 0.3383, 0.6816], ["N", "4a", 0, 0.4988, 0.9039]]}}, "values": {"formation_energy_eV_per_atom": -1.208, "energy_above_hull_meV_per_atom": 70, "cohesive_energy_eV_per_atom": 5.82, "band_gap_eV": 0.0, "states_at_fermi_level_per_eV_per_atom": 0.1, "unenhanced_sommerfeld_coefficient_mJ_per_K2_per_mol_of_atoms": 0.24, "density_g_per_cm3": 6.63, "volume_Å3_per_atom": 13.8, "magnetic_order": "antiferromagnetic", "kind_of_order_is_decided_in_this_method": false, "net_moment_μB_per_formula_unit": 0.0, "dimensions_of_bonding": 3, "is_polar": true, "nearest_neighbours_Å": {"Mn–N": 1.77, "Nb–N": 1.88, "La–N": 2.52}, "neighbours": {"La1 and La2": "8 N at 2.52 to 3.09 Å, 2 Mn at 3.23 to 3.33 Å, 4 La (2 at 3.36 and 2 at 3.78 to 3.83 Å) and 3 Nb at 3.25 to 3.74 Å [1 more N at 3.50 to 3.53 Å]", "Mn": "4 N (1 at 1.77, 2 at 1.83 and 1 at 1.86 Å), 2 Nb at 2.92 Å and 4 La (2 at 3.23 and 2 at 3.33 Å)", "Nb": "6 N (1 at 1.88 and 5 at 2.14 to 2.42 Å), 2 Mn at 2.92 Å, 6 La at 3.25 to 3.74 Å and 2 Nb at 3.36 Å [NbN₆ octahedron, uneven bonds, angles 76 to 103°]", "N1": "2 Mn at 1.83 Å (132° apart), 1 Nb at 2.42 Å and 2 La at 2.88 and 3.09 Å", "N2": "2 Nb at 2.14 Å (103° apart) and 3 La (1 at 2.60 and 2 at 2.63 Å)", "N3": "1 Mn at 1.86 Å, 2 Nb at 2.27 Å and 3 La (2 at 2.78 and 1 at 2.82 Å)", "N4": "1 Nb at 1.88 Å and 4 La (2 at 2.59 and 2 at 2.62 Å)", "N5": "1 Mn at 1.77 Å and 4 La (2 at 2.52 and 2 at 2.58 Å)"}, "shortest_distances_of_other_pairs_Å": {"Mn–Mn": 3.36}, "lowest_mixture_of_other_formulas": [{"formula": "La3Nb2N6", "space_group": "I4/mmm", "share_of_atoms": 0.611, "formation_energy_eV_per_atom": -1.561, "structure_is_from": "the Materials Project"}, {"formula": "La2MnN4", "space_group": "Pnma", "share_of_atoms": 0.194, "formation_energy_eV_per_atom": -1.161, "structure_is_from": "Alexandria"}, {"formula": "MnN", "space_group": "Fm-3m", "share_of_atoms": 0.167, "formation_energy_eV_per_atom": -0.587, "structure_is_from": "the Materials Project"}, {"formula": "N2", "space_group": "Pa-3", "share_of_atoms": 0.028, "formation_energy_eV_per_atom": -0.016, "structure_is_from": "the Materials Project"}], "energy_above_that_mixture_meV_per_atom": 70}, "notes_on_the_results": {"notes": ["Through its 8 N, La1 shares faces with 3 La, edges with 3 La, 2 Mn and 3 Nb, and corners with 4 La, 2 Mn and 3 Nb. Through its 8 N, La2 shares faces with 3 La, edges with 3 La, 2 Mn and 3 Nb, and corners with 4 La, 1 Mn and 3 Nb. Through its 4 N, Mn shares edges with 4 La and 2 Nb, and corners with 3 La and 2 Mn (Mn–N–Mn 132°). Through its 6 N, Nb shares edges with 6 La, 2 Mn and 2 Nb, and corners with 6 La.", "The formation energy is relative to double hcp La, antiferromagnetic δ-Mn (lower in r²SCAN than its usual form), bcc Nb and N₂ molecules.", "The magnetic order is undecided, since the lowest states are too close to rank with confidence.", "It has no gap, as the valence and conduction bands overlap, by at least 0.29 eV.", "Its bands, in r²SCAN, touch or overlap only slightly, and that functional can close a real gap."]}, "run_times": {"relaxation_and_ground_state": ["The learned potential PET-OMat, first guess at the structure, which DFT may not use (18 atoms): 10 s on 4 vCPUs (AMD EPYC).", "r²SCAN single point, 2 runs (18 atoms): 40 s (81 k-points, spin-polarised) and 54 s (180 k-points, light settings) on 4 vCPUs (Intel Xeon).", "r²SCAN single point, 22 runs (spin-polarised): from 11 s (18 atoms, 180 k-points, light settings) to 3.0 min (72 atoms, 90 k-points) on 16 vCPUs, summing to 17 min.", "r²SCAN relaxation, 3 runs (spin-polarised): from 44 s (18 atoms, 180 k-points, 8 steps) to 5.3 min (72 atoms, 40 k-points, 9 steps) on 16 vCPUs (AMD EPYC), summing to 7.7 min.", "r²SCAN single point with band energies, 3 runs (18 atoms, 432 k-points, spin-polarised): from 42 s (bands at 35 k-points) to 2.0 min (bands at 15 k-points) on 16 vCPUs, summing to 4.0 min.", "Together these used 7.9 vCPU-hours."]}}